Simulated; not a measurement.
{"formula": "MoBrCl3", "space_group": "P-1", "property": "Bader charges", "method": {"name": "r²SCAN+U+rVV10 (U = 2.7 eV on Mo), with Bader's analysis of the density", "program": "our DFT code", "known_error": "In our tests on over 100 crystals, our DFT code's and VASP's mean charges of an element differed by 0.01 e in the median, and by about 0.3 e at most, in perchlorates, where our DFT code's match a calculation with all the electrons."}, "notes": ["A Bader charge is not an oxidation state: in a salt it's usually smaller, and in an alloy it also counts how the atoms share the space.", "Our own script averages the atoms' charges, and gives any maximum of the density on a bond between two like atoms of a non-metal or metalloid to those atoms.", "The remaining notes are on the crystal's structure and ground state.", "r²SCAN+U+rVV10 can choose the wrong magnetic order, or give one to a crystal that really has none.", "With a U, an order of the d orbitals can distort a crystal far more than it really does."], "caution": "The crystal's structure or ground state is in some doubt; see the notes after the results.", "values": {"mean_charges_e": {"Mo": 1.89, "Br": -0.4, "Cl": -0.5}, "mean_basin_volumes_Å3": {"Mo": 13.0, "Br": 30.5, "Cl": 28.5}}, "structure": {"cell": {"a": 6.84, "b": 6.981, "c": 6.987, "alpha": 103.51, "beta": 115.74, "gamma": 108.01}, "sites": [["Mo", "2i", 0.2428, 0.0009, 0.2434], ["Br", "2i", 0.4777, 0.1884, 0.7016], ["Cl", "2i", 0.0188, 0.8197, 0.8053], ["Cl", "2i", 0.0362, 0.3, 0.7696], ["Cl", "2i", 0.4679, 0.7028, 0.739]], "relaxed_in": "r²SCAN+U+rVV10 (U = 2.7 eV on Mo)", "starting_structure": "a calculated one, made by putting other elements into a structure from the Materials Project or the Crystallography Open Database and relaxing it with the learned potential PET-OMat"}, "ground_state": {"method": "r²SCAN+U+rVV10", "program": "our DFT code", "energy_above_hull_meV_per_atom": 125, "magnetic_order": "antiferromagnetic"}, "notes_on_the_results": {"notes": ["The remaining notes are on the crystal's structure and ground state.", "The crystal's relaxation began in space group C2/m with 10 atoms in the primitive cell, and didn't keep that symmetry.", "A U works against bonds between atoms of Mo or W, and favours moments in their place. In this crystal, atoms of Mo or W have moments, and their polyhedra share edges or faces. Not all such neighbours really bond. But if these do, their moments, their couplings and the gap may be false, and a form with shorter bonds may be more stable.", "The gap in r²SCAN+U+rVV10 may be too narrow, but a U on Mo or W can also open a gap in a crystal that is really a metal."]}, "run_times": {"this_property": ["Our DFT code, r²SCAN+U+rVV10 single point with Bader charges (20 atoms, 90 k-points, spin-polarised): 63 s on 16 vCPUs (AMD EPYC)."]}}